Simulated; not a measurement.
{"subject": "GaAlAs₂ with Cd on 3.12% of the Al sites (3.4×10²⁰ cm⁻³)", "series": ["Dopants on 3.12% of the Al sites of GaAlAs₂ (3.4×10²⁰ cm⁻³)", "Cd on Al in GaAlAs₂"], "host": {"name": "GaAlAs₂", "space_group": "P-4m2", "conventional_vectors_ang": {"a": [0.0, -4.014, 0.0], "b": [4.014, 0.0, 0.0], "c": [0.0, 0.0, 5.669]}, "about": "Its lattice was relaxed beforehand in our DFT code, with r²SCAN. It's an ordered model of an alloy whose real crystals are usually disordered.", "conduction_edge_at": "R", "valence_edge_at": "Γ"}, "cell": {"about": "One neutral dopant in a periodic cell with the undoped lattice, so the dopants form an ordered array, all of them substitutional, with no pairs, clusters or compensating defects. It doesn't show whether so much can be dissolved, or how much of it would be active in a real sample. In particular, one neutral dopant can't form a negative DX centre by taking another's electron.", "formula": "Ga32Al31As64Cd", "nearest_dopants_apart_ang": 16.0, "vectors_ang": [[8.028, 8.028, 11.338], [8.028, -8.028, -11.338], [-8.028, 8.028, -11.338]]}, "structure": {"method": "r²SCAN in VASP 6.6.1 (our patched build), on a k-mesh of 3×3×3, through Γ, with our own optimiser. PBEsol first relaxed 6 starts with no symmetry in a cell of 64 atoms: the dopant on its site, with its neighbours moved out or in, with a bond broken in either of two ways, and shaken. r²SCAN then relaxed the lowest few there, each with the symmetry that it nearly had, and the best once more with no symmetry and a bond stretched. The lowest, and up to three others that might be lower at this concentration, were then relaxed in this cell. A form with less symmetry is taken only if it's lower by about 0.03 eV. In r²SCAN, a dopant whose valence differs from the replaced atom's began with a moment, and unless one is given lost it, or was lower without it. A hybrid's own relaxation, which wasn't run, might trap a carrier that this leaves free.", "site": "Al site, beside 4 As", "point_group": "-42m", "keeps_the_site's_symmetry": true, "dopant's_move_ang": 0.0, "bonds_ang": ["As 2.580", "As 2.580", "As 2.580", "As 2.580"], "the_replaced_atom's_bonds_ang": ["As 2.454", "As 2.454", "As 2.454", "As 2.454"], "atoms_near_the_dopant_ang": ["Cd 0.000 0.000 0.000", "As -2.109 0.000 -1.486", "As 0.000 -2.109 1.486", "As 0.000 2.109 1.486", "As 2.109 0.000 -1.486", "Ga -2.027 -2.002 -2.848", "Ga -2.002 -2.027 2.848", "Ga -2.026 2.002 -2.848", "Ga 2.002 -2.026 2.848", "Ga 2.026 -2.002 -2.848", "Ga -2.002 2.027 2.848", "Ga 2.002 2.027 2.848", "Ga 2.027 2.002 -2.848", "Al 0.000 4.029 0.014", "Al 4.029 0.000 -0.014", "Al 0.000 -4.029 0.014", "Al -4.029 0.000 -0.014"]}, "lattice_strain": {"method": "r²SCAN in VASP 6.6.1 (our patched build): the doped cell's stress, less the undoped cell's and corrected for the plane waves' cutoff and the forces left on its atoms, over the host's stiffness. This is the strain that would free the cell, to first order, averaged over the dopant's orientations. It includes the free carriers' own effect. The bands below are at the undoped lattice, and the gap's further change is the undoped host's under this strain, in r²SCAN.", "known_error": "Against measured lattices, for 17 dopants in Si, Ge, diamond, GaAs, GaSb and two oxides, the median error in the strain over the dopants' density was 0.25 Å³, or 9%, with every sign right, which passed our check. In those oxides, Nb's in SrTiO₃ was 1% too large, and Sn's in In₂O₃ 37% too small. It has no layered host.", "mean_linear_strain_percent": 0.106, "by_axis_percent": {"across c": 0.093, "along c": 0.132}, "linear_strain_over_the_dopants'_density_ang3": 3.1, "gap's_further_change_eV": -0.011}, "bands": {"method": "Each method is a self-consistent run in VASP 6.6.1 (our patched build) on the structure above, with a Gaussian smearing of 0.08 eV and no spin–orbit coupling. Our own script unfolds its orbitals by projecting them on the host's Bloch states. A doped cell's band edge is where most of the weight of the host's edge state has gone, so the dopant's own states may lie in the gap beyond it. Where the dopant splits degenerate states, an edge or valley is the mean of those that fold onto one k-point of the cell. Changes are from the same cell with no dopant, and an edge's own shift is against the mean potential at the cores of the host's atoms beyond the dopant's neighbours. A share on an atom is that of the weight within all the atoms' spheres. Carriers count as free where over half of their orbital (or 35%, if that gives a whole number of them) lies on the host's few states nearest the edge, or nearly all on its nearest dozen, and the edge itself holds some. Two filled orbitals that share one such state evenly count as one. The plane waves reach 430 eV, with the PAW files Al_GW, As_GW, Cd_GW and Ga_d_GW. The undoped host's Fermi surface for that many carriers comes from fine k-meshes of its primitive cell, in the same method, at 0 K, and gives the rigid bands' values. The unfolded band's shift and slope at 4 pairs of k-points then give the values with the dopant, and those with the same carriers in a uniform background in its place. Those points lie away from the array's Bragg planes, on HSE06's surface for the nearest of 0.5, 1, 2 or 3 carriers in the cell. An ordered array also slows an orbital just by mixing in the host's states that it folds nearby, as a random alloy wouldn't. So the slope is divided by that which the same mixture of up to 14 of the nearest would have in the rigid bands. The Fermi level and the edges keep the array's repulsion between those states, except among nearly level ones, whose mean is taken. The optical mass is ne²/ε₀ωp², with ωp unscreened, so a measured plasma edge lies lower by about √ε∞. It has no enhancement by phonons. None of these functionals has the carriers' dynamical screening, which narrows a real doped crystal's gap, and only the hybrid has part of their exchange. The absorption edge is the lowest vertical transition that the carriers don't block, whether or not it's allowed, with no excitons or band tails. The band that holds no carriers is taken to shift as its edge does.", "known_error": "The masses missed our check against measured plasma energies: for 10 pairs of host and dopant, HSE06's median error was 32%, and the meta-GGAs' 19 to 34%. In HSE06, Mo in In₂O₃ got no mass, and counts as a miss. P in Ge was within 1%, Sn in In₂O₃ about 10% too light, C in GaAs 45% too heavy, and Nb in SrTiO₃ 65% too light. Two labs' masses for Al in ZnO themselves differ by a factor of 1.8. The rise of the absorption edge, or of the Fermi level over the valence edge, missed our check: for 10 donors in oxides and GaN, HSE06's was always above the measured one, by a median of 0.24 eV, or 82%, and the meta-GGAs' by 0.23 to 0.29 eV. It had the right order in 39 of the 41 pairs of one lab's samples that differ by over 0.05 eV. The gap's narrowing by carriers missed our check: for Si in β-Ga₂O₃ and Zn in GaAs, HSE06 gave only about 12% of that inferred from measurements, and the meta-GGAs about 5%. In our tests on F in ZnO and Al in Si, a cutoff of 620 eV with finer grids moved the meta-GGAs' change of gap, Fermi level and mass by at most 1%. For Al in 54 atoms of Si, a finer k-mesh moved HSE06's by 3%, 1% and under 1%. The array's shape matters. For 147 dopants in two shapes of cell, scaled to one concentration, r²SCAN's change of gap differed by a median of 0.012 eV (28% of it), and for one in ten by over 0.04 eV, or more than its own size. Between two shapes of cell, for 120 donors and acceptors in r²SCAN, the dopant's effect on the Fermi level differed by a median of 0.006 eV (2% of its depth), and for one in ten by over 0.04 eV (9%). Its effect on the mass differed by under 4% of the mass for nine in ten.", "r²SCAN, a meta-GGA": {"k_mesh": "3×3×3, through Γ", "spin": "It was started with a moment, and lost it.", "outcome": "Each dopant gives 1 free hole to the host's valence band, or 3.4×10²⁰ cm⁻³.", "undoped_gap_eV": 1.448, "gap_change_eV": -0.077, "conduction_edge": {"shift_eV": 0.019, "weight_kept_percent": 99, "on_the_dopant_percent": 0.1}, "valence_edge": {"shift_eV": 0.096, "weight_kept_percent": 83, "on_the_dopant_percent": 3.6, "split_between": [{"shift_eV": -0.294, "weight_percent": 15}, {"shift_eV": 0.096, "weight_percent": 83}]}, "next_valleys": [{"band": "conduction", "at": "Γ", "from_the_edge_when_undoped_eV": 0.074, "change_eV": -0.006}, {"band": "conduction", "at": "0.94 of the way from Γ to M", "from_the_edge_when_undoped_eV": 0.304, "change_eV": 0.011}], "free_holes": {"with_the_dopant": {"fermi_level_below_the_valence_edge_eV": 0.111, "fermi_level_below_the_conduction_edge_eV": 1.482, "optical_mass_in_electron_masses": 0.516, "unscreened_plasma_energy_eV": 0.956}, "undoped_in_a_uniform_background": {"gap_change_eV": 0.007, "fermi_level_below_the_valence_edge_eV": 0.121, "absorption_edge's_rise_eV": 0.165, "optical_mass_in_electron_masses": 0.461, "unscreened_plasma_energy_eV": 1.01}, "undoped_with_rigid_bands": {"fermi_level_below_the_valence_edge_eV": 0.122, "absorption_edge's_rise_eV": 0.161, "optical_mass_in_electron_masses": 0.46, "optical_mass_by_axis": {"across c": 0.461, "along c": 0.458}, "unscreened_plasma_energy_eV": 1.01, "states_at_the_fermi_level_per_eV_cm3": 4.7e+21}, "rigid_bands'_change_with_spin_orbit_coupling": {"fermi_level's_depth_eV": 0.074, "optical_mass_percent": 24}}, "band_at_the_fermi_surface": {"slope_over_the_undoped_band's": 0.89, "at_each_pair_of_k_points": [0.89, 0.89, 0.89, 0.89], "with_only_the_seven_nearest_put_down_to_the_array": 0.88, "with_the_array's_own_slowing": 0.79, "weight_kept_percent": 75, "on_the_dopant_percent": 4.3, "mostly_in_its_shell": "p", "on_the_replaced_atom_when_undoped_percent": 0.2}, "notes": ["It's given no absorption edge with the dopant, since the conduction band wasn't followed at that transition's k-point."]}, "TASK, a meta-GGA made for band gaps": {"k_mesh": "3×3×3, through Γ", "spin": "It was started with a moment, and lost it.", "outcome": "Each dopant gives 1 free hole to the host's valence band, or 3.4×10²⁰ cm⁻³.", "undoped_gap_eV": 1.992, "gap_change_eV": -0.085, "conduction_edge": {"shift_eV": 0.024, "weight_kept_percent": 99, "on_the_dopant_percent": 0.1}, "valence_edge": {"shift_eV": 0.109, "weight_kept_percent": 82, "on_the_dopant_percent": 3.9, "split_between": [{"shift_eV": -0.298, "weight_percent": 17}, {"shift_eV": 0.109, "weight_percent": 82}]}, "next_valleys": [{"band": "conduction", "at": "Γ", "from_the_edge_when_undoped_eV": 0.161, "change_eV": -0.006}, {"band": "conduction", "at": "0.94 of the way from Γ to M", "from_the_edge_when_undoped_eV": 0.354, "change_eV": 0.008}], "free_holes": {"with_the_dopant": {"fermi_level_below_the_valence_edge_eV": 0.112, "fermi_level_below_the_conduction_edge_eV": 2.019, "optical_mass_in_electron_masses": 0.523, "unscreened_plasma_energy_eV": 0.95}, "undoped_in_a_uniform_background": {"gap_change_eV": 0.007, "fermi_level_below_the_valence_edge_eV": 0.126, "optical_mass_in_electron_masses": 0.458, "unscreened_plasma_energy_eV": 1.02}, "undoped_with_rigid_bands": {"fermi_level_below_the_valence_edge_eV": 0.126, "optical_mass_in_electron_masses": 0.457, "optical_mass_by_axis": {"across c": 0.459, "along c": 0.453}, "unscreened_plasma_energy_eV": 1.02, "states_at_the_fermi_level_per_eV_cm3": 4.5e+21}}, "band_at_the_fermi_surface": {"slope_over_the_undoped_band's": 0.87, "at_each_pair_of_k_points": [0.87, 0.88, 0.88, 0.87], "with_only_the_seven_nearest_put_down_to_the_array": 0.86, "with_the_array's_own_slowing": 0.77, "weight_kept_percent": 73, "on_the_dopant_percent": 4.7, "mostly_in_its_shell": "p", "on_the_replaced_atom_when_undoped_percent": 0.2}}, "LAK, a meta-GGA made for gaps and bonding": {"k_mesh": "3×3×3, through Γ", "spin": "It was started with a moment, and lost it.", "outcome": "Each dopant gives 1 free hole to the host's valence band, or 3.4×10²⁰ cm⁻³.", "undoped_gap_eV": 1.812, "gap_change_eV": -0.09, "conduction_edge": {"shift_eV": 0.018, "weight_kept_percent": 99, "on_the_dopant_percent": 0.1}, "valence_edge": {"shift_eV": 0.108, "weight_kept_percent": 80, "on_the_dopant_percent": 4.2, "split_between": [{"shift_eV": -0.277, "weight_percent": 18}, {"shift_eV": 0.108, "weight_percent": 80}]}, "next_valleys": [{"band": "conduction", "at": "Γ", "from_the_edge_when_undoped_eV": 0.144, "change_eV": -0.006}, {"band": "conduction", "at": "0.94 of the way from Γ to M", "from_the_edge_when_undoped_eV": 0.248, "change_eV": 0.011}], "free_holes": {"with_the_dopant": {"fermi_level_below_the_valence_edge_eV": 0.106, "fermi_level_below_the_conduction_edge_eV": 1.828, "optical_mass_in_electron_masses": 0.553, "unscreened_plasma_energy_eV": 0.924}, "undoped_in_a_uniform_background": {"gap_change_eV": 0.004, "fermi_level_below_the_valence_edge_eV": 0.12, "absorption_edge's_rise_eV": 0.139, "optical_mass_in_electron_masses": 0.477, "unscreened_plasma_energy_eV": 0.995}, "undoped_with_rigid_bands": {"fermi_level_below_the_valence_edge_eV": 0.12, "absorption_edge's_rise_eV": 0.136, "optical_mass_in_electron_masses": 0.476, "optical_mass_by_axis": {"across c": 0.476, "along c": 0.475}, "unscreened_plasma_energy_eV": 0.996, "states_at_the_fermi_level_per_eV_cm3": 4.6e+21}}, "band_at_the_fermi_surface": {"slope_over_the_undoped_band's": 0.86, "at_each_pair_of_k_points": [0.85, 0.86, 0.86, 0.86], "with_only_the_seven_nearest_put_down_to_the_array": 0.85, "with_the_array's_own_slowing": 0.75, "weight_kept_percent": 71, "on_the_dopant_percent": 5.1, "mostly_in_its_shell": "p", "on_the_replaced_atom_when_undoped_percent": 0.3}, "notes": ["It's given no absorption edge with the dopant, since the conduction band wasn't followed at that transition's k-point."]}, "no_result": {"HSE06": "It wasn't run in this cell."}, "agreement": "The methods agree on the number of free carriers. At the undoped lattice the gap narrows in r²SCAN, TASK and LAK. Against the rigid bands', the optical mass rises in r²SCAN, TASK and LAK."}, "run_times": ["PBEsol relaxation of a doped cell in VASP, 6 runs (64 atoms): 158 to 362 s each on 8 vCPUs (AMD EPYC).", "r²SCAN relaxation of a doped cell in VASP, 4 runs (64 to 128 atoms): 851 to 6,996 s each on 32 vCPUs (AMD EPYC, Intel Xeon).", "r²SCAN bands of the doped cell in VASP, 2 runs (128 atoms): 5,478 to 9,269 s each on 32 vCPUs (AMD EPYC).", "r²SCAN bands of the undoped cell in VASP (128 atoms): 3,689 s on 32 vCPUs (AMD EPYC).", "r²SCAN bands of the undoped cell with carriers in a uniform background in VASP (128 atoms): 3,928 s on 32 vCPUs (AMD EPYC).", "TASK bands of the doped cell in VASP (128 atoms): 8,381 s on 32 vCPUs (AMD EPYC).", "TASK bands of the undoped cell in VASP (128 atoms): 3,321 s on 32 vCPUs (AMD EPYC).", "TASK bands of the undoped cell with carriers in a uniform background in VASP (128 atoms): 4,847 s on 32 vCPUs (AMD EPYC).", "LAK bands of the doped cell in VASP (128 atoms): 9,173 s on 32 vCPUs (AMD EPYC).", "LAK bands of the undoped cell in VASP (128 atoms): 3,050 s on 32 vCPUs (Intel Xeon).", "LAK bands of the undoped cell with carriers in a uniform background in VASP (128 atoms): 3,366 s on 32 vCPUs (AMD EPYC).", "r²SCAN stress of the doped cell in VASP (128 atoms): 8,653 s on 32 vCPUs (AMD EPYC).", "r²SCAN stress of the undoped cell in VASP (128 atoms): 5,130 s on 32 vCPUs (AMD EPYC)."]}